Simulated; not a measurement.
{"series": "On fluorinated α-Al₂O₃(0001), with 15.3 F per nm², one Al atom takes one CH₃COO after another", "what_changes": "their number", "about": "These values are gathered from the members' own records, and the series may have further members that aren't given here. A pair of members is compared in the methods that have both. The methods disagree on it if two put it in opposite orders, each by more than any stated margin, and it's otherwise too close to tell if one is within that margin. Signs are counted likewise. A percentage is null where the mean size is within the margin. Agreement between methods doesn't show that they're right.", "quantities": [{"quantity": "the energy to take up the last ligand from its acid, in eV", "methods_and_checks": ["A model of a step in thermal atomic layer etching. Materials and reagents are varied systematically, so this pair needn't be a known or workable etch. Each value is the energy of its equation's right side less the left, so a large positive one is a very unfavourable step. What isn't in square brackets is a gas. Each gas is the one written molecule, though some would condense or form dimers, as those of Al and Ga do strongly. Plane-wave PAW DFT, with no zero-point terms. Learned potentials proposed the structures, r²SCAN+rVV10 converged them, and any other method is a single point on those. RPBE has no dispersion term, so can put a state that dispersion binds, as it does a large adsorbed molecule, far too high. This sort missed our check against the temperatures at which chlorosilanes and TiCl₄ begin to etch fluoride powders, which tests only an order. Over 17 cases, the energy of an atom's whole removal from one flat face in r²SCAN+rVV10 put 28 of 38 like pairs (74%) in the measured order, where the mark was 75% and chance gives 50%. Those cases rest on seven slabs, and no other ligand or sort of surface was tested. With two or more ligands on the atom, one search alone can miss a far lower form. "], "members": [{"member": "1", "note": "[surface] + CH₃COOH → [Al with 1 CH₃COO] + HF. Its own record lists a doubt.", "r²SCAN+rVV10": 0.68, "HSE06-D3(BJ)": 0.6, "rev-vdW-DF2": 0.67, "RPBE": 1.18, "ωB97M-V": 0.58}, {"member": "2", "note": "[Al with 1 CH₃COO] + CH₃COOH → [Al with 2 CH₃COO] + HF. With 2 CH₃COO, the Al atom has moved 1.6 Å from its site, and is already partly removed. Its own record lists a doubt.", "r²SCAN+rVV10": 0.62, "HSE06-D3(BJ)": 0.7, "rev-vdW-DF2": 0.54, "RPBE": 1.06, "ωB97M-V": 0.51}, {"member": "3", "note": "[Al with 2 CH₃COO] + CH₃COOH → [Al with 3 CH₃COO] + HF. With 2 CH₃COO, the Al atom has moved 1.6 Å from its site, and is already partly removed. With 3 CH₃COO, the Al atom has moved 1.7 Å from its site, and is already partly removed. Its own record lists a doubt.", "r²SCAN+rVV10": -0.68, "HSE06-D3(BJ)": -0.67, "rev-vdW-DF2": -0.61, "RPBE": 0.09, "ωB97M-V": -0.75}], "agreement": {"margin": 0.03, "all methods but RPBE": {"on_each_member's_sign": {"agree": 3, "disagree": 0}, "on_each_pair's_order": {"agree": 2, "disagree": 1}}, "all methods": {"on_each_member's_sign": {"agree": 2, "disagree": 1}, "on_each_pair's_order": {"agree": 2, "disagree": 1}}, "HSE06-D3(BJ) against r²SCAN+rVV10": {"on_each_member's_sign": {"agree": 3, "disagree": 0}, "on_each_pair's_order": {"agree": 2, "disagree": 1}, "mean_difference": 0.00333, "mean_absolute_difference_as_percent_of_the_mean_size": 8.6, "mean_absolute_difference_in_changes_between_members_as_percent_of_their_mean_size": 11.8}, "rev-vdW-DF2 against r²SCAN+rVV10": {"on_each_member's_sign": {"agree": 3, "disagree": 0}, "on_each_pair's_order": {"agree": 3, "disagree": 0}, "mean_difference": -0.00667, "mean_absolute_difference_as_percent_of_the_mean_size": 8.1, "mean_absolute_difference_in_changes_between_members_as_percent_of_their_mean_size": 11.0}, "ωB97M-V against r²SCAN+rVV10": {"on_each_member's_sign": {"agree": 3, "disagree": 0}, "on_each_pair's_order": {"agree": 3, "disagree": 0}, "mean_difference": -0.0933, "mean_absolute_difference_as_percent_of_the_mean_size": 14.1, "mean_absolute_difference_in_changes_between_members_as_percent_of_their_mean_size": 2.9}, "RPBE against r²SCAN+rVV10": {"on_each_member's_sign": {"agree": 2, "disagree": 1}, "on_each_pair's_order": {"agree": 3, "disagree": 0}, "mean_difference": 0.57, "mean_absolute_difference_as_percent_of_the_mean_size": 86.4, "mean_absolute_difference_in_changes_between_members_as_percent_of_their_mean_size": 24.3}}}, {"quantity": "the energy for the atom to leave with its ligands, in eV", "methods_and_checks": ["A model of a step in thermal atomic layer etching. Materials and reagents are varied systematically, so this pair needn't be a known or workable etch. Each value is the energy of its equation's right side less the left, so a large positive one is a very unfavourable step. What isn't in square brackets is a gas. Each gas is the one written molecule, though some would condense or form dimers, as those of Al and Ga do strongly. Plane-wave PAW DFT, with no zero-point terms. Learned potentials proposed the structures, r²SCAN+rVV10 converged them, and any other method is a single point on those. RPBE has no dispersion term, so can put a state that dispersion binds, as it does a large adsorbed molecule, far too high. This sort missed our check against the temperatures at which chlorosilanes and TiCl₄ begin to etch fluoride powders, which tests only an order. Over 17 cases, the energy of an atom's whole removal from one flat face in r²SCAN+rVV10 put 28 of 38 like pairs (74%) in the measured order, where the mark was 75% and chance gives 50%. Those cases rest on seven slabs, and no other ligand or sort of surface was tested. With two or more ligands on the atom, one search alone can miss a far lower form. "], "members": [{"member": "1", "note": "[Al with 1 CH₃COO] → [vacancy] + AlF₂(CH₃COO). Its own record lists a doubt.", "r²SCAN+rVV10": 3.67, "HSE06-D3(BJ)": 3.51, "rev-vdW-DF2": 2.93, "RPBE": 0.96, "ωB97M-V": 3.61}, {"member": "2", "note": "[Al with 2 CH₃COO] → [vacancy] + AlF(CH₃COO)₂. With 2 CH₃COO, the Al atom has moved 1.6 Å from its site, and is already partly removed. Its own record lists a doubt.", "r²SCAN+rVV10": 3.1, "HSE06-D3(BJ)": 2.86, "rev-vdW-DF2": 2.5, "RPBE": 0.12, "ωB97M-V": 3.16}, {"member": "3", "note": "[Al with 3 CH₃COO] → [vacancy] + Al(CH₃COO)₃. With 3 CH₃COO, the Al atom has moved 1.7 Å from its site, and is already partly removed. Its own record lists a doubt.", "r²SCAN+rVV10": 3.79, "HSE06-D3(BJ)": 3.56, "rev-vdW-DF2": 3.17, "RPBE": 0.29, "ωB97M-V": 3.91}], "agreement": {"margin": 0.03, "all methods but RPBE": {"on_each_member's_sign": {"agree": 3, "disagree": 0}, "on_each_pair's_order": {"agree": 3, "disagree": 0}}, "all methods": {"on_each_member's_sign": {"agree": 3, "disagree": 0}, "on_each_pair's_order": {"agree": 2, "disagree": 1}}, "HSE06-D3(BJ) against r²SCAN+rVV10": {"on_each_member's_sign": {"agree": 3, "disagree": 0}, "on_each_pair's_order": {"agree": 3, "disagree": 0}, "mean_difference": -0.21, "mean_absolute_difference_as_percent_of_the_mean_size": 6.0, "mean_absolute_difference_in_changes_between_members_as_percent_of_their_mean_size": 11.6}, "rev-vdW-DF2 against r²SCAN+rVV10": {"on_each_member's_sign": {"agree": 3, "disagree": 0}, "on_each_pair's_order": {"agree": 3, "disagree": 0}, "mean_difference": -0.653, "mean_absolute_difference_as_percent_of_the_mean_size": 18.6, "mean_absolute_difference_in_changes_between_members_as_percent_of_their_mean_size": 20.3}, "ωB97M-V against r²SCAN+rVV10": {"on_each_member's_sign": {"agree": 3, "disagree": 0}, "on_each_pair's_order": {"agree": 3, "disagree": 0}, "mean_difference": 0.04, "mean_absolute_difference_as_percent_of_the_mean_size": 2.3, "mean_absolute_difference_in_changes_between_members_as_percent_of_their_mean_size": 26.1}, "RPBE against r²SCAN+rVV10": {"on_each_member's_sign": {"agree": 3, "disagree": 0}, "on_each_pair's_order": {"agree": 2, "disagree": 1}, "mean_difference": -3.06, "mean_absolute_difference_as_percent_of_the_mean_size": 87.0, "mean_absolute_difference_in_changes_between_members_as_percent_of_their_mean_size": 114.5}}}, {"quantity": "the energy of the whole removal from this site, in eV", "methods_and_checks": ["A model of a step in thermal atomic layer etching. Materials and reagents are varied systematically, so this pair needn't be a known or workable etch. Each value is the energy of its equation's right side less the left, so a large positive one is a very unfavourable step. What isn't in square brackets is a gas. Each gas is the one written molecule, though some would condense or form dimers, as those of Al and Ga do strongly. Plane-wave PAW DFT, with no zero-point terms. Learned potentials proposed the structures, r²SCAN+rVV10 converged them, and any other method is a single point on those. RPBE has no dispersion term, so can put a state that dispersion binds, as it does a large adsorbed molecule, far too high. This sort missed our check against the temperatures at which chlorosilanes and TiCl₄ begin to etch fluoride powders, which tests only an order. Over 17 cases, the energy of an atom's whole removal from one flat face in r²SCAN+rVV10 put 28 of 38 like pairs (74%) in the measured order, where the mark was 75% and chance gives 50%. Those cases rest on seven slabs, and no other ligand or sort of surface was tested. With two or more ligands on the atom, one search alone can miss a far lower form. "], "members": [{"member": "1", "note": "[surface] + CH₃COOH → [vacancy] + AlF₂(CH₃COO) + HF. Its own record lists a doubt.", "r²SCAN+rVV10": 4.36, "HSE06-D3(BJ)": 4.11, "rev-vdW-DF2": 3.6, "RPBE": 2.14, "ωB97M-V": 4.19}, {"member": "2", "note": "[surface] + 2 CH₃COOH → [vacancy] + AlF(CH₃COO)₂ + 2 HF. Its own record lists a doubt.", "r²SCAN+rVV10": 4.41, "HSE06-D3(BJ)": 4.16, "rev-vdW-DF2": 3.71, "RPBE": 2.36, "ωB97M-V": 4.24}, {"member": "3", "note": "[surface] + 3 CH₃COOH → [vacancy] + Al(CH₃COO)₃ + 3 HF. Its own record lists a doubt.", "r²SCAN+rVV10": 4.42, "HSE06-D3(BJ)": 4.19, "rev-vdW-DF2": 3.78, "RPBE": 2.62, "ωB97M-V": 4.24}], "agreement": {"margin": 0.03, "all methods but RPBE": {"on_each_member's_sign": {"agree": 3, "disagree": 0}, "on_each_pair's_order": {"agree": 2, "disagree": 0, "too_close_to_tell": 1}}, "all methods": {"on_each_member's_sign": {"agree": 3, "disagree": 0}, "on_each_pair's_order": {"agree": 2, "disagree": 0, "too_close_to_tell": 1}}, "HSE06-D3(BJ) against r²SCAN+rVV10": {"on_each_member's_sign": {"agree": 3, "disagree": 0}, "on_each_pair's_order": {"agree": 2, "disagree": 0, "too_close_to_tell": 1}, "mean_difference": -0.243, "mean_absolute_difference_as_percent_of_the_mean_size": 5.5, "mean_absolute_difference_in_changes_between_members_as_percent_of_their_mean_size": 33.3}, "rev-vdW-DF2 against r²SCAN+rVV10": {"on_each_member's_sign": {"agree": 3, "disagree": 0}, "on_each_pair's_order": {"agree": 2, "disagree": 0, "too_close_to_tell": 1}, "mean_difference": -0.7, "mean_absolute_difference_as_percent_of_the_mean_size": 15.9, "mean_absolute_difference_in_changes_between_members_as_percent_of_their_mean_size": 200.0}, "ωB97M-V against r²SCAN+rVV10": {"on_each_member's_sign": {"agree": 3, "disagree": 0}, "on_each_pair's_order": {"agree": 2, "disagree": 0, "too_close_to_tell": 1}, "mean_difference": -0.173, "mean_absolute_difference_as_percent_of_the_mean_size": 3.9, "mean_absolute_difference_in_changes_between_members_as_percent_of_their_mean_size": 16.7}, "RPBE against r²SCAN+rVV10": {"on_each_member's_sign": {"agree": 3, "disagree": 0}, "on_each_pair's_order": {"agree": 2, "disagree": 0, "too_close_to_tell": 1}, "mean_difference": -2.02, "mean_absolute_difference_as_percent_of_the_mean_size": 46.0, "mean_absolute_difference_in_changes_between_members_as_percent_of_their_mean_size": 700.0}}}]}